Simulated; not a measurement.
{"formula": "C13H22O5", "space_group": "P-1", "property": "effective masses", "method": {"name": "r²SCAN+rVV10 without spin–orbit coupling or phonons, as the bare bands' conductivity masses, averaged over each edge's carriers at 300 K", "program": "The DFT code and BoltzTraP2 26.3.1"}, "notes": ["A carrier's mass is the harmonic mean over directions.", "The distance to the next band is the least at one k-point, among the states within 0.1 eV of the edge.", "A density-of-states mass gives the effective density of states at 300 K, and can lie under the conductivity mass where a band isn't parabolic.", "Values are capped at 50 mₑ. A heavier mass is only rough, and the interpolation's noise can make it far too light.", "Coordinates of k are in the reciprocal axes of the conventional cell.", "The remaining notes are on the crystal's structure and ground state.", "In a crystal of molecules, the gap in r²SCAN+rVV10 was typically 35 to 45% narrower than by G₀W₀ in our tests."], "structure": {"cell": {"a": 9.103, "b": 9.433, "c": 9.41, "alpha": 95.12, "beta": 116.69, "gamma": 114.44}, "sites": [["C", "2i", 0.0099, 0.1717, 0.0776], ["C", "2i", 0.0177, 0.336, 0.0864], ["C", "2i", 0.1641, 0.9264, 0.4641], ["C", "2i", 0.206, 0.4731, 0.2421], ["C", "2i", 0.2232, 0.2599, 0.3756], ["C", "2i", 0.2353, 0.4261, 0.3998], ["C", "2i", 0.2356, 0.8118, 0.5304], ["C", "2i", 0.3199, 0.1086, 0.5586], ["C", "2i", 0.2885, 0.4805, 0.8226], ["C", "2i", 0.3297, 0.8593, 0.7226], ["C", "2i", 0.3914, 0.7402, 0.7853], ["C", "2i", 0.4182, 0.1507, 0.749], ["C", "2i", 0.4956, 0.0375, 0.8064], ["H", "2i", -0.0025, 0.6406, 0.0297], ["H", "2i", 0.0469, 0.9063, 0.4825], ["H", "2i", 0.0512, 0.9557, 0.2458], ["H", "2i", 0.1021, 0.6704, 0.9076], ["H", "2i", 0.1211, 0.1741, 0.0585], ["H", "2i", 0.1288, 0.9317, 0.0231], ["H", "2i", 0.1242, 0.4158, 0.4231], ["H", "2i", 0.1156, 0.6842, 0.4659], ["H", "2i", 0.2101, 0.5912, 0.256], ["H", "2i", 0.1551, 0.3772, 0.7948], ["H", "2i", 0.2218, 0.8489, 0.7508], ["H", "2i", 0.3242, 0.4892, 0.2271], ["H", "2i", 0.3153, 0.1381, 0.7847], ["H", "2i", 0.332, 0.2621, 0.3515], ["H", "2i", 0.34, 0.8201, 0.4983], ["H", "2i", 0.374, 0.5182, 0.5124], ["H", "2i", 0.3461, 0.4392, 0.7595], ["H", "2i", 0.4247, 0.1353, 0.5214], ["H", "2i", 0.3923, 0.5364, 0.9583], ["H", "2i", 0.4011, 0.9504, 0.2286], ["H", "2i", 0.4277, 0.9279, 0.0561], ["H", "2i", 0.5331, 0.28, 0.8097], ["O", "2i", 0.039, 0.1365, 0.2314], ["O", "2i", 0.0967, 0.8819, 0.2891], ["O", "2i", 0.2436, 0.2159, 0.5173], ["O", "2i", 0.243, 0.6, 0.7593], ["O", "2i", 0.4471, 0.235, 0.1484]], "relaxed_in": "r²SCAN+rVV10", "starting_structure": "a measured one from the Crystallography Open Database"}, "values": {"electron_mass_mₑ": 28, "electron_masses_by_direction_mₑ": {"at 21° from the normal to the ab plane": 16, "at 17° from b": 32, "at 11° from [11−1]": "over 50"}, "electron_density_of_states_mass_mₑ": 12, "effective_density_of_conduction_states_at_300_K_per_cm3": 1.1e+21, "conduction_bottom_at": "zone-boundary point k = (0.5, 0, −0.5)", "distance_to_the_next_conduction_band_eV": 0.0, "hole_mass_mₑ": 14, "hole_masses_by_direction_mₑ": {"at 11° from [10−1]": 6.5, "at 9° from [101]": 19, "normal to the ac plane": "over 50"}, "hole_density_of_states_mass_mₑ": 9.4, "effective_density_of_valence_states_at_300_K_per_cm3": 7.2e+20, "valence_top_at": "zone-boundary point k = (0, 0, 0.5)", "distance_to_the_next_valence_band_eV": 0.19}, "ground_state": {"method": "r²SCAN+rVV10", "program": "dft", "energy_above_hull_meV_per_atom": 144, "magnetic_order": "none"}, "notes_on_the_results": {"notes": ["Electrons, whose edge lies at the zone-boundary point k = (0.5, 0, −0.5): 16.2 mₑ at 21° from the normal to the ab plane, 32.3 at 17° from b and 61 at 11° from [11−1], with a harmonic mean of 27.6. Their density-of-states mass, with all bands and valleys, is 12.1 mₑ. At the edge's own wavevector, the next band lies 0.06 eV higher. Among the states within 0.1 eV of the edge, that vertical distance falls to zero.", "Holes, whose edge lies at the zone-boundary point k = (0, 0, 0.5): 6.45 mₑ at 11° from [10−1], 18.9 at 9° from [101] and 290 normal to the ac plane, with a harmonic mean of 14.2. Their density-of-states mass, with all bands and valleys, is 9.39 mₑ. At the edge's own wavevector, the next band lies 0.30 eV lower. Among the states within 0.1 eV of the edge, that vertical distance falls to about 0.19 eV.", "The remaining notes are on the crystal's structure and ground state.", "Its volume ends 10% smaller than in the measured structure from which it began. The calculation leaves out thermal and zero-point expansion."], "on_the_method": {"known_error": "We have no test on crystals of molecules or on bands as narrow as its electrons' and holes', whose masses depend strongly on the functional, and whose real carriers often hop as small polarons."}}, "run_times": {"this_property": ["r²SCAN+rVV10 single point with band energies, 4 runs (80 atoms, 3×3×3 k-mesh): from 31 s (bands at 51 k-points) to 1.7 min (bands at 320 k-points) on 16 vCPUs, summing to 3.5 min.", "BoltzTraP2, band interpolation and Boltzmann transport (80 atoms, 6 bands, 164 irreducible k-points): 3 s on 4 vCPUs (AMD EPYC).", "Together these used 56 vCPU-minutes."]}}